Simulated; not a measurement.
{"property": "hyperfine couplings of a paramagnetic defect, as ESR and ENDOR would see them", "host": "wurtzite AlN", "formula": "AlN", "defect": "Ca on a site of Al next to Ca on a site of Al", "symbol": "Ca_Al–Ca_Al", "charge": 1, "spin_S": "3/2", "method": "Every coupling is calculated by DFT, and not measured, in the plane-wave PAW program VASP 6.6.1 (a patched build), with the tensors as in Szász, Hornos, Marsman and Gali (Phys. Rev. B 88, 075202). Each is under its method's name: the screened hybrid HSE06; DD-PBE0, an unscreened hybrid with a share of 1/ε∞ = 0.236 of exact exchange (with ε∞ from r²SCAN in our DFT code); the meta-GGA r²SCAN; or the GGA PBEsol. With less exact exchange a trapped carrier tends to spread further. The cell has 160 sites, on r²SCAN's lattice from our DFT code, with the Γ point alone, a cutoff of 400 eV and the PAW files Al_GW, Ca_sv_GW and N. The starting structure and the spin came from an earlier search over sites, shapes and spins, in r²SCAN and HSE06 in our DFT code. HSE06 relaxed it at that spin, aiming at forces under 0.05 eV/Å. Each method was then made self-consistent at that one structure and spin, from HSE06's orbitals. To show the one k-point's error, which is probably smaller in the hybrids, PBEsol was also run on a 2×2×2 Monkhorst–Pack mesh. The contact term includes VASP's perturbative term for the core's polarisation at N, which VASP finds with a GGA's potential in every method. It leaves out the frozen core's polarisation at Al and Ca. No zero-field splitting is given, since this method can't give one for spins on heavier atoms or on separate anions. The calculation is scalar-relativistic, with no spin–orbit coupling, and so has no g shift and no orbital term. It has no vibrations either. Nuclear spins, moments and abundances are from EasySpin's table, after Stone (IAEA INDC(NDS)-0658 and 0650).", "lab_check": "For nuclei other than transition-metal guests' own, the method passed its check against 73 measured couplings of 45 centres: HSE06's median error in a coupling's size was 7%, with 65 within 30%. DD-PBE0's was 7%, r²SCAN's 10% and PBEsol's 19%. HSE06's median error in 16 measured quadrupole couplings' sizes was 8%, and 58 of 71 centres had the point group of their source's model. Signs weren't checked, and many of the measured values were read from abstracts or from others' tables. Another 8 measured centres have no finished calculation.", "known_error": "In tests in HSE06 on a few centres, the largest coupling of the atom with the most spin changed by up to 7% in a cell twice as large (5 centres, in SiC, AlN, Si₃N₄ and HfO₂), by up to 3% with a higher cutoff and finer grids (9 centres), and by under 1% when relaxed further (10). In the first two of those tests, weaker couplings changed by up to 11% and 6%. All of those were at the Γ point. For five more centres in smaller cells of InGaZnO₄, In₂O₃ and ZnO, three of them at a mean-value point, the higher cutoff and finer grids changed none by over 4%. In narrower gaps the spin reaches further, and the errors are larger: for Se⁺ in Si, in PBEsol, 512 sites on a mesh changed the nearest Si's coupling by about 20%, and a weaker one by over a factor of two. Each PAW file was tested on a few small radicals or free ions, against all-electron X2C in PySCF in the same functional, with the coupling's operator by our own code. Each isotope below has VASP's error in a for the worst test with s-like spin, and for the worst with pure p or d spin, whose a comes from polarisation alone, where there was such a test. Those errors are percentages of the all-electron HSE06 value, and a positive one lies on the side away from zero. With p or d spin, much of r²SCAN's and PBEsol's difference from HSE06 in a is this error in the core's treatment, so b and the atoms' spins compare the functionals more fairly. The field gradients weren't tested in that way. Quadrupole couplings of B, Zn, Ga, Ge and In may be somewhat off. Searching 61 defects again, with three times the random moves, found a lower state at 7 of their 183 stable charges (4%).", "definitions": "Couplings are for H = S·A·I, with the state's whole spin S, and include the sign of the isotope's magnetic moment. The isotropic part a is the contact term. The axial part b is half of the dipolar principal value of largest size, so an axial tensor has a + 2b along its axis and a − b across it. At g = 2, 28.0 MHz splits a line by 1 mT. Vzz is the electric field gradient's principal value of largest size, and η is |Vxx − Vyy|/|Vzz|. In the methods other than HSE06, b and Vzz are from the principal values whose axes lie nearest to HSE06's. An atom's spin is the net spin, in electrons, of all the space that is nearer to it than to any other atom, so a vacancy's is shared among its neighbours. The parts by angular momentum are those within its PAW sphere, which misses much of a diffuse orbital and can take in some of a neighbour's. Places are in Å from the defect's middle. They and the axes are in the Cartesian frame of the primitive cell below. A small v is a vacancy.", "notes": ["Another state, with Sz = 1/2, was relaxed too, and in HSE06 lies 0.01 eV above this one, which is too close to tell which is the ground state. That one has opposed spins, and so is a mixture of spin states, whose own energies usually lie further apart.", "The quadrupole coupling of Al may be somewhat too small, through its PAW file."], "structure_in_HSE06": {"in_words": "One Ca lies on a 4-fold site of Al, with 5 N at 2.17 to 2.89 Å. One Ca lies on a 4-fold site of Al, with 5 N at 2.16 to 2.73 Å. Those two atoms are 3.19 Å apart.", "atoms_as_element_x_y_z_spin": ["Ca 0.87 -0.41 1.27 0.08", "Ca -0.87 0.41 -1.27 0.06", "N -0.74 2.52 -1.71 0.02", "N 0.81 -2.52 0.77 0.02", "N -2.69 -0.69 -1.78 0.75", "N 1.04 -0.59 -1.61 0.03", "N 2.74 0.66 0.71 0.75", "N -1.07 0.62 0.99 0.79", "N 0.80 -0.44 3.51 0.02"]}, "spin_on_all_atoms_by_element": {"HSE06": {"Al": -0.01, "Ca": 0.15, "N": 2.86}, "DD-PBE0": {"Al": -0.01, "Ca": 0.15, "N": 2.86}, "r²SCAN": {"Al": -0.01, "Ca": 0.14, "N": 2.87}, "PBEsol": {"Al": 0.04, "Ca": 0.14, "N": 2.81}, "PBEsol on the mesh": {"Al": 0.05, "Ca": 0.14, "N": 2.81}}, "isotopes": {"⁴³Ca": {"I": "7/2", "γ/2π_MHz/T": -2.869, "Q_barn": -0.0408, "natural_abundance_percent": 0.135, "tests_on_radicals": {"with s-like spin": {"all_electron_a_in_HSE06_MHz": -299, "VASP's_error_percent": {"HSE06": 2, "r²SCAN": 3, "PBEsol": 3}}, "VASP's_error_in_b_in_HSE06_percent": -3}}, "¹⁴N": {"I": "1", "γ/2π_MHz/T": 3.078, "Q_barn": 0.02044, "natural_abundance_percent": 99.632, "tests_on_radicals": {"with s-like spin": {"all_electron_a_in_HSE06_MHz": 127, "VASP's_error_percent": {"HSE06": 2, "r²SCAN": 13, "PBEsol": 5}}, "with pure p spin": {"all_electron_a_in_HSE06_MHz": 26.2, "VASP's_error_percent": {"HSE06": 6, "r²SCAN": 67, "PBEsol": 22}}, "VASP's_error_in_b_in_HSE06_percent": 3}}, "²⁷Al": {"I": "5/2", "γ/2π_MHz/T": 11.103, "Q_barn": 0.1466, "natural_abundance_percent": 100.0, "tests_on_radicals": {"with s-like spin": {"all_electron_a_in_HSE06_MHz": 640, "VASP's_error_percent": {"HSE06": -1, "r²SCAN": -5, "PBEsol": 0}}, "with pure p spin": {"all_electron_a_in_HSE06_MHz": -118, "VASP's_error_percent": {"HSE06": 4, "r²SCAN": 11, "PBEsol": -4}}, "VASP's_error_in_b_in_HSE06_percent": 0}}}, "about_the_shells": "No symmetry was imposed on the runs. The approximate point group has those of the crystal's operations that keep the nearby atoms within 0.07 Å (0.2 Å in a flexible network, if its bonds match), and the main spins and their couplings within 15%, in HSE06 or on a mesh if one was run. Spins and tensors are averaged over it, since the supercell and its k-point often have less symmetry than the defect. Where they split like nuclei by more than that, the group found is too low. A shell is the nuclei of one element that lie about as far from the defect's middle and whose principal values match within about 5% of the largest, by symmetry or by chance. Its values are their mean, and its place, neighbours and axis are those of one of them. Only the defect's own atoms, those with the most spin and the most strongly coupled are given, and none that lies nearly as close to the defect's image in the next cell. The values are for one frozen structure, whose spin can be gathered on fewer atoms than ESR finds. A real centre that hops or tunnels between like distortions shows their average, and one on another of the host's sites may differ.", "approximate_point_group": "C1", "shells": [{"nucleus": "⁴³Ca", "count": 1, "role": "the defect's own", "place_Å": "0.87 -0.41 1.27", "from_the_nearest_atom_with_the_most_spin_Å": 2.22, "neighbours": "5 N at 2.17 to 2.89 Å", "spin_on_each_atom": {"HSE06": 0.084, "DD-PBE0": 0.084, "r²SCAN": 0.082, "PBEsol": 0.079, "PBEsol on the mesh": 0.079}, "spin_in_its_sphere_in_HSE06": {"s": 0.011, "p": 0.02, "d": 0.059}, "isotropic_a_MHz": {"HSE06": -11.5, "DD-PBE0": -11.2, "r²SCAN": -6.12, "PBEsol": 3.51, "PBEsol on the mesh": 1.75}, "axial_b_MHz": {"HSE06": -2.39, "DD-PBE0": -2.39, "r²SCAN": -2.29, "PBEsol": -2.25, "PBEsol on the mesh": -2.08}, "principal_values_in_HSE06_MHz": [-16.3, -10.8, -7.4], "axis_of_b_in_HSE06": "0.96 0.23 -0.17", "quadrupole_coupling_eQVzz/h_MHz": {"HSE06": -3.18, "DD-PBE0": -3.18, "r²SCAN": -2.68, "PBEsol": -2.37, "PBEsol on the mesh": -2.1}, "η_in_HSE06": 0.84}, {"nucleus": "⁴³Ca", "count": 1, "role": "the defect's own", "place_Å": "-0.87 0.41 -1.27", "from_the_nearest_atom_with_the_most_spin_Å": 2.28, "neighbours": "5 N at 2.16 to 2.73 Å", "spin_on_each_atom": {"HSE06": 0.064, "DD-PBE0": 0.064, "r²SCAN": 0.062, "PBEsol": 0.065, "PBEsol on the mesh": 0.064}, "spin_in_its_sphere_in_HSE06": {"s": 0.006, "p": 0.018, "d": 0.042}, "isotropic_a_MHz": {"HSE06": -7.48, "DD-PBE0": -7.28, "r²SCAN": -4.11, "PBEsol": 1.9, "PBEsol on the mesh": 0.79}, "axial_b_MHz": {"HSE06": -2.62, "DD-PBE0": -2.63, "r²SCAN": -2.7, "PBEsol": -2.82, "PBEsol on the mesh": -2.65}, "principal_values_in_HSE06_MHz": [-12.7, -6.05, -3.68], "axis_of_b_in_HSE06": "0.85 0.51 0.11", "quadrupole_coupling_eQVzz/h_MHz": {"HSE06": 3.44, "DD-PBE0": 3.44, "r²SCAN": 3.21, "PBEsol": 3.28, "PBEsol on the mesh": 2.98}, "η_in_HSE06": 0.33}, {"nucleus": "¹⁴N", "count": 1, "place_Å": "-2.69 -0.69 -1.78", "from_the_nearest_atom_with_the_most_spin_Å": 3.46, "neighbours": "3 Al at 1.90 to 1.95 Å and 1 Ca at 2.19 Å", "spin_on_each_atom": {"HSE06": 0.745, "DD-PBE0": 0.742, "r²SCAN": 0.683, "PBEsol": 0.549, "PBEsol on the mesh": 0.546}, "spin_in_its_sphere_in_HSE06": {"s": 0.018, "p": 0.492}, "isotropic_a_MHz": {"HSE06": 8.18, "DD-PBE0": 7.97, "r²SCAN": 14.2, "PBEsol": 5.28, "PBEsol on the mesh": 5.23}, "core's_part_of_a_in_HSE06_MHz": -11.8, "axial_b_MHz": {"HSE06": 11.9, "DD-PBE0": 11.9, "r²SCAN": 11.2, "PBEsol": 8.67, "PBEsol on the mesh": 8.61}, "principal_values_in_HSE06_MHz": [32.0, -3.76, -3.68], "axis_of_b_in_HSE06": "0.84 0.46 0.31", "quadrupole_coupling_eQVzz/h_MHz": {"HSE06": 4.98, "DD-PBE0": 4.96, "r²SCAN": 4.44, "PBEsol": 3.23, "PBEsol on the mesh": 3.2}, "η_in_HSE06": 0.03}, {"nucleus": "¹⁴N", "count": 1, "place_Å": "2.74 0.66 0.71", "from_the_nearest_atom_with_the_most_spin_Å": 3.82, "neighbours": "3 Al at 1.90 to 1.94 Å and 1 Ca at 2.22 Å", "spin_on_each_atom": {"HSE06": 0.755, "DD-PBE0": 0.752, "r²SCAN": 0.693, "PBEsol": 0.535, "PBEsol on the mesh": 0.545}, "spin_in_its_sphere_in_HSE06": {"s": 0.018, "p": 0.495}, "isotropic_a_MHz": {"HSE06": 7.69, "DD-PBE0": 7.48, "r²SCAN": 14.0, "PBEsol": 4.84, "PBEsol on the mesh": 4.9}, "core's_part_of_a_in_HSE06_MHz": -11.8, "axial_b_MHz": {"HSE06": 11.9, "DD-PBE0": 11.9, "r²SCAN": 11.2, "PBEsol": 8.37, "PBEsol on the mesh": 8.47}, "principal_values_in_HSE06_MHz": [31.6, -4.27, -4.25], "axis_of_b_in_HSE06": "0.83 0.48 -0.29", "quadrupole_coupling_eQVzz/h_MHz": {"HSE06": 5.2, "DD-PBE0": 5.19, "r²SCAN": 4.67, "PBEsol": 3.25, "PBEsol on the mesh": 3.31}, "η_in_HSE06": 0.02}, {"nucleus": "¹⁴N", "count": 1, "role": "the one with the most spin in HSE06", "place_Å": "-1.07 0.62 0.99", "neighbours": "2 Al at 1.85 to 1.86 Å and 2 Ca at 2.22 to 2.28 Å", "spin_on_each_atom": {"HSE06": 0.792, "DD-PBE0": 0.789, "r²SCAN": 0.746, "PBEsol": 0.614, "PBEsol on the mesh": 0.621}, "spin_in_its_sphere_in_HSE06": {"s": 0.016, "p": 0.505}, "isotropic_a_MHz": {"HSE06": 5.5, "DD-PBE0": 5.38, "r²SCAN": 12.5, "PBEsol": 3.76, "PBEsol on the mesh": 3.87}, "core's_part_of_a_in_HSE06_MHz": -12.0, "axial_b_MHz": {"HSE06": 12.0, "DD-PBE0": 12.0, "r²SCAN": 11.5, "PBEsol": 8.77, "PBEsol on the mesh": 9.09}, "principal_values_in_HSE06_MHz": [29.5, -6.69, -6.3], "axis_of_b_in_HSE06": "0.64 -0.37 0.67", "quadrupole_coupling_eQVzz/h_MHz": {"HSE06": 6.1, "DD-PBE0": 6.09, "r²SCAN": 5.7, "PBEsol": 4.34, "PBEsol on the mesh": 4.52}, "η_in_HSE06": 0.3}, {"nucleus": "²⁷Al", "count": 1, "place_Å": "-3.98 0.48 -1.02", "from_the_nearest_atom_with_the_most_spin_Å": 3.54, "neighbours": "4 N at 1.85 to 1.90 Å", "spin_on_each_atom": {"HSE06": -0.006, "DD-PBE0": -0.006, "r²SCAN": -0.007, "PBEsol": -0.003, "PBEsol on the mesh": -0.002}, "spin_in_its_sphere_in_HSE06": {"s": -0.003, "p": -0.006, "d": 0.003}, "isotropic_a_MHz": {"HSE06": -9.9, "DD-PBE0": -9.84, "r²SCAN": -9.3, "PBEsol": -7.23, "PBEsol on the mesh": -7.23}, "axial_b_MHz": {"HSE06": 0.27, "DD-PBE0": 0.27, "r²SCAN": 0.21, "PBEsol": 0.2, "PBEsol on the mesh": 0.19}, "principal_values_in_HSE06_MHz": [-10.3, -10.0, -9.36], "axis_of_b_in_HSE06": "0.84 -0.50 -0.21", "quadrupole_coupling_eQVzz/h_MHz": {"HSE06": 6.42, "DD-PBE0": 6.41, "r²SCAN": 5.67, "PBEsol": 5.02, "PBEsol on the mesh": 5.02}, "η_in_HSE06": 0.9}, {"nucleus": "²⁷Al", "count": 1, "place_Å": "-0.79 2.38 1.52", "from_the_nearest_atom_with_the_most_spin_Å": 1.86, "neighbours": "4 N at 1.86 to 1.89 Å", "spin_on_each_atom": {"HSE06": -0.003, "DD-PBE0": -0.003, "r²SCAN": -0.005, "PBEsol": 0.0, "PBEsol on the mesh": 0.0}, "spin_in_its_sphere_in_HSE06": {"s": -0.003, "p": -0.007, "d": 0.004}, "isotropic_a_MHz": {"HSE06": -9.51, "DD-PBE0": -9.46, "r²SCAN": -9.45, "PBEsol": -7.28, "PBEsol on the mesh": -7.08}, "axial_b_MHz": {"HSE06": 0.32, "DD-PBE0": 0.32, "r²SCAN": 0.23, "PBEsol": 0.24, "PBEsol on the mesh": 0.25}, "principal_values_in_HSE06_MHz": [-10.0, -9.65, -8.88], "axis_of_b_in_HSE06": "0.14 0.92 0.37", "quadrupole_coupling_eQVzz/h_MHz": {"HSE06": 4.13, "DD-PBE0": 4.13, "r²SCAN": 3.72, "PBEsol": 3.41, "PBEsol on the mesh": 3.45}, "η_in_HSE06": 0.75}, {"nucleus": "²⁷Al", "count": 1, "place_Å": "2.41 2.37 1.48", "from_the_nearest_atom_with_the_most_spin_Å": 3.92, "neighbours": "4 N at 1.86 to 1.90 Å", "spin_on_each_atom": {"HSE06": -0.005, "DD-PBE0": -0.004, "r²SCAN": -0.006, "PBEsol": -0.002, "PBEsol on the mesh": -0.002}, "spin_in_its_sphere_in_HSE06": {"s": -0.003, "p": -0.006, "d": 0.003}, "isotropic_a_MHz": {"HSE06": -9.34, "DD-PBE0": -9.28, "r²SCAN": -8.81, "PBEsol": -6.42, "PBEsol on the mesh": -6.45}, "axial_b_MHz": {"HSE06": 0.27, "DD-PBE0": 0.27, "r²SCAN": 0.18, "PBEsol": 0.14, "PBEsol on the mesh": 0.15}, "principal_values_in_HSE06_MHz": [-9.7, -9.51, -8.81], "axis_of_b_in_HSE06": "-0.08 0.91 0.40", "quadrupole_coupling_eQVzz/h_MHz": {"HSE06": 6.52, "DD-PBE0": 6.51, "r²SCAN": 5.81, "PBEsol": 5.08, "PBEsol on the mesh": 5.08}, "η_in_HSE06": 0.69}], "agreement_between_methods": {"about": "Each is against HSE06. The overlap is 1 − Σ|s − s′|/Σ(|s| + |s′|) over all atoms, and is 1 where their spins are the same. The counts and the mean are over the shells above that have a principal value of 5 MHz or more in HSE06, and the mean is of the changes' sizes, in the principal value whose axis lies nearest to that of HSE06's largest. DD-PBE0 has nearly HSE06's share of exact exchange in this host, so their agreement is little test.", "DD-PBE0": {"overlap_of_the_atoms'_spins": 1.0, "shells_with_the_same_sign_of_a": "8 of 8", "same_strongest_shell": true, "mean_change_in_the_largest_principal_value_percent": 1}, "r²SCAN": {"overlap_of_the_atoms'_spins": 0.94, "shells_with_the_same_sign_of_a": "8 of 8", "same_strongest_shell": true, "mean_change_in_the_largest_principal_value_percent": 16}, "PBEsol": {"overlap_of_the_atoms'_spins": 0.8, "shells_with_the_same_sign_of_a": "6 of 8", "same_strongest_shell": true, "mean_change_in_the_largest_principal_value_percent": 42}}, "host_crystal": {"space_group": "P6_3mc", "primitive_cell_Å": ["3.1071 0.0000 0.0000", "-1.5536 2.6908 0.0000", "0.0000 0.0000 4.9789"], "supercell_matrix": [[-4, 0, 0], [1, -2, 2], [2, 5, 0]], "nearest_image_Å": 12.4}, "run_times": ["a rough start in PBEsol or PBEsol+U, an HSE06 relaxation, and the couplings in HSE06 and then in the three other methods, and in PBEsol on a mesh, in VASP (160 atoms): 3,561 s on 16 vCPUs (AMD EPYC).", "a rough start in PBEsol or PBEsol+U and an HSE06 relaxation of the other state, in VASP (160 atoms): 1,552 s on 16 vCPUs (AMD EPYC)."]}